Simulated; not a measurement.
{"formula": "KLiZrSe3", "space_group": "P2_1/m", "property": "effective masses", "method": {"name": "r²SCAN+rVV10 without spin–orbit coupling or phonons, as the bare bands' conductivity masses, averaged over each edge's carriers at 300 K", "program": "The DFT code and BoltzTraP2 26.3.1", "known_error": "In our tests against HSE06 with spin–orbit coupling, r²SCAN's mean masses were 8% off for the electrons of 12 semiconductors and 13% off for the holes of nine, which were mostly too light."}, "notes": ["A carrier's mass is the harmonic mean over directions.", "The distance to the next band is the least at one k-point, among the states within 0.1 eV of the edge.", "Values are capped at 50 mₑ. A heavier mass is only rough, and the interpolation's noise can make it far too light.", "Coordinates of k are in the reciprocal axes of the conventional cell.", "The remaining notes are on the crystal's structure and ground state.", "The gap in r²SCAN+rVV10 is typically 20 to 30% too narrow, by our tests."], "caution": "Some of these results are doubtful; see the notes after them.", "structure": {"cell": {"a": 8.711, "b": 3.969, "c": 9.328, "beta": 107.99}, "sites": [["K", "2e", 0.2138, 0.25, 0.256], ["Li", "2e", 0.0776, 0.25, 0.5995], ["Zr", "2e", 0.6791, 0.25, 0.1581], ["Se", "2e", 0.1236, 0.25, 0.8751], ["Se", "2e", 0.5392, 0.25, 0.8467], ["Se", "2e", 0.7763, 0.25, 0.4512]], "relaxed_in": "r²SCAN+rVV10", "starting_structure": "a calculated one from the Alexandria database"}, "values": {"electron_mass_mₑ": 0.88, "electron_masses_by_direction_mₑ": {"along b": 0.34, "along a": 2.1, "normal to the ab plane": "over 50"}, "electron_density_of_states_mass_mₑ": 2.2, "effective_density_of_conduction_states_at_300_K_per_cm3": 8.3e+19, "conduction_bottom_at": "zone-boundary point k = (0, 0, 0.5)", "distance_to_the_next_conduction_band_eV": 0.24, "hole_mass_mₑ": 0.84, "hole_masses_by_direction_mₑ": {"along [101]": 0.38, "along b": 1.1, "at 4° from [10−1]": "over 50"}, "hole_density_of_states_mass_mₑ": 3.4, "effective_density_of_valence_states_at_300_K_per_cm3": 1.5e+20, "valence_top_at": "near k = (0.5, 0.1, −0.5)", "distance_to_the_next_valence_band_eV": 0.0}, "ground_state": {"method": "r²SCAN+rVV10", "program": "dft", "energy_above_hull_meV_per_atom": 11, "magnetic_order": "none"}, "notes_on_the_results": {"notes": ["Electrons, whose edge lies at the zone-boundary point k = (0, 0, 0.5): 0.34 mₑ along b, 2.07 along a and 130 normal to the ab plane, with a harmonic mean of 0.88. Their density-of-states mass, with all bands and valleys, is 2.22 mₑ. At the edge's own wavevector, the next band lies 0.31 eV higher. Among the states within 0.1 eV of the edge, that vertical distance falls to about 0.24 eV.", "Holes, whose edge lies at a point near k = (0.5, 0.1, −0.5): 0.38 mₑ along [101], 1.08 along b and 52 at 4° from [10−1], with a harmonic mean of 0.84. Their density-of-states mass, with all bands and valleys, is 3.35 mₑ. At the edge's own wavevector, the next band lies 0.32 eV lower. Among the states within 0.1 eV of the edge, that vertical distance falls to zero.", "With spin–orbit coupling the valence top is at Γ, so the holes' masses may differ from these."]}, "run_times": {"this_property": ["r²SCAN+rVV10 single point with band energies, 6 runs (12 atoms, 36 k-points): from 8 s (bands at 52 k-points) to 21 s (bands at 320 k-points) on 16 vCPUs (Intel Xeon), summing to 85 s.", "r²SCAN+rVV10 single point with band energies (12 atoms, 36 k-points, bands at 1 k-point): 12 s on 4 vCPUs (Intel Xeon).", "BoltzTraP2, band interpolation and Boltzmann transport (12 atoms, 6 bands, 747 irreducible k-points): 22 s on 4 vCPUs (AMD EPYC).", "Together these used 25 vCPU-minutes."]}}